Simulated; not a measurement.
{"formula": "LaYTe3", "space_group": "Cmcm", "property": "point defect", "of": {"defect": "Mg on Y's site"}, "method": {"name": "DD-RSH-CAM supercell at one k-point, with the atoms held where r²SCAN+rVV10 left them after a search in PBEsol, and corrected for its size", "program": "VASP 6.6.1, with our DFT code for the band gap and the permittivities, and pydefect 0.10.1 for the correction", "known_error": "Four deep acceptors' levels were 0.4 to 1.2 eV deeper than measured."}, "notes": ["Charges from +1 to −1 were calculated, in a supercell of 50 atoms whose images lie 10.9 Å apart. There, at one mean-value k-point, away from Γ, VASP relaxed eight defect structures with PBEsol, and then, with r²SCAN+rVV10, the best at each charge that the defect held. A relaxation stops, often at its first step in the second functional, once it is predicted to gain under 4 meV more in the first or 8 meV in the second, and that gain is counted. One that runs out of steps may have up to 50 meV left. The size correction (after Kumagai and Oba) uses a static permittivity of 17 to 20 by axis.", "Only the nearest neighbours are listed, so longer bonds may be left out.", "A shallow level's depth isn't the hybrid's own, since the model takes its mass and permittivity from the study in r²SCAN.", "The remaining notes are on the crystal's structure and ground state.", "With spin–orbit coupling a gap in r²SCAN+rVV10 is usually too narrow, so it needn't be nearer the real one than the gap without."], "caution": "Some of these results are doubtful; see the notes after them.", "values": {"host_band_gap_eV": 0.61, "stable_charges": [0, -1], "transition_levels": [{"charges": "0/-1", "above_valence_band_eV": 0.02, "below_conduction_band_eV": 0.59, "kind": "shallow acceptor"}]}, "structure": {"cell": {"a": 4.362, "b": 14.216, "c": 10.85}, "sites": [["La", "4c", 0, 0.25, 0.25], ["Y", "4a", 0, 0, 0], ["Te", "4c", 0, 0.9134, 0.25], ["Te", "8f", 0, 0.3549, 0.562]], "relaxed_in": "r²SCAN+rVV10", "starting_structure": "a calculated one from the Alexandria database"}, "ground_state": {"method": "r²SCAN+rVV10", "program": "our DFT code", "energy_above_hull_meV_per_atom": 5, "magnetic_order": "none"}, "notes_on_the_results": {"notes": ["VASP then ran DD-RSH-CAM on two of the defect's structures and on the perfect cell, with the atoms held. Those are the states that were stable in r²SCAN or might become so, and the hybrid hasn't tested any other charge. The valence-band top is the perfect cell's highest level, moved by r²SCAN's step from its k-point to the true top, and the gap of 0.6 eV is DD-RSH-CAM's by our DFT code. These values leave out spin–orbit coupling, which narrows the ground state's gap by 0.17 eV. DD-RSH-CAM's share of exact exchange falls from 100% at short range to 11% at long range, which is the inverse of the crystal's electronic permittivity, and is half way between at 0.4 Å.", "As the Fermi level rises through the gap, the defect's charge goes from 0 to −1. (0/−1) is shallow: no deeper state of its hole was found, and a hydrogen-like model with a calculated band mass of 0.44 free-electron masses binds it by roughly 0.017 eV. No positive state was found to be stable in the gap.", "Counting from the valence-band top, the study from r²SCAN+rVV10's energies, in HSE06's gap of 0.6 eV, has (0/−1) shallow, about 0.017 eV from the valence-band top by a hydrogen-like model.", "At a charge of −1, it has 6 Te at 2.86 to 3.08 Å, where Y had 6 Te at 2.98 to 3.08 Å.", "In DD-RSH-CAM some of the charge is in a band at a charge of 0, so that state is left out.", "Much of the conduction-band bottom lies on La, whose 4f levels r²SCAN+rVV10 misplaces, so the defect's levels are less sure than usual.", "These further numbers aren't settled. A state at a charge of 0 isn't counted, since some of the charge is in a band. If it is counted, then by DD-RSH-CAM's own states, at 0 and −1, (0/−1) lies 0.02 eV above the valence-band top. The energy of so spread a hole depends on the cell. At its one k-point, the perfect crystal's highest filled level lies 0.28 eV below the valence-band top, and the hole gains up to 0.16 eV by exchange with itself.", "The remaining notes are on the crystal's structure and ground state.", "In r²SCAN+rVV10, a gap as narrow as this crystal's is often half the real one, or less."]}, "run_times": {"this_property": ["Our DFT code, r²SCAN DFPT permittivity and Born charges with their ground state (10 atoms, 108 k-points, further k-points of its own for the field's response): 87 s on 16 vCPUs (AMD EPYC).", "Our DFT code, RPA@r²SCAN dielectric matrix at one q-point with its ground state (10 atoms, 3 k-points, 1,403 empty bands, 150 eV screening cutoff): 32 s on 16 vCPUs (AMD EPYC).", "Our DFT code, DD-RSH-CAM single point (10 atoms, 48 k-points): 3.4 min on 16 vCPUs (AMD EPYC).", "Our DFT code, DD-RSH-CAM's screened stand-in single point with band energies (10 atoms, 48 k-points, bands at 1 k-point): 2.6 min on 16 vCPUs (AMD EPYC).", "Our DFT code, r²SCAN single point, 2 runs (10 atoms): 12 s (48 k-points) and 18 s (108 k-points) on 4 vCPUs (AMD EPYC).", "Our DFT code, r²SCAN single point with band energies (10 atoms, 80 k-points, bands at 102 k-points): 14 s on 16 vCPUs (AMD EPYC).", "Our DFT code, r²SCAN single point with band energies (10 atoms, 80 k-points, bands at 19 k-points): 16 s on 4 vCPUs (AMD EPYC).", "Our DFT code, HSE06 single point with band energies (10 atoms, 48 k-points, bands at 1 k-point): 4.0 min on 16 vCPUs (AMD EPYC).", "Our DFT code, r²SCAN single point with band energies (10 atoms, 81 k-points, bands at 4 k-points): 12 s on 4 vCPUs (AMD EPYC).", "Our DFT code, r²SCAN DFPT Γ-point phonons, permittivity and Born charges with their ground state (10 atoms, 108 k-points, further k-points of its own for the field's response): 1.9 min on 16 vCPUs (AMD EPYC).", "pydefect, finite-size charge corrections, 8 runs: 2 to 3 s each on 4 vCPUs (AMD EPYC), summing to 20 s.", "Its runs, timed or not, include those on the perfect crystal, and the semilocal search for the defect's structures."]}}